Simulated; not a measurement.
{"formula": "TlBeMnTe3", "space_group": "Cmcm", "property": "electric field gradients and quadrupole couplings", "method": {"name": "r²SCAN+rVV10", "program": "dft", "known_error": "In our tests on 74 crystals, none a known magnet or with a U, 83 quadrupole couplings lay typically 10% from the measured ones, but small ones can be far off, and in four salts with nearly degenerate d orbitals Fe's Mössbauer splittings were mostly 1.6 to 3 times too large."}, "notes": ["The gradients are for atoms at rest. Vzz is the tensor's principal value of largest size. A coupling is the size of eQVzz/h, for the isotope's tabulated quadrupole moment Q (Stone, IAEA, INDC(NDS)-0833, 2021). A site's number counts its element's sites in the structure's order.", "Spin–orbit coupling is left out, which can move the gradients at and beside Tl and Te. In our tests it moved some heavy elements' by next to nothing, and Bi's in Bi₂Se₃ by over half.", "We haven't compared a gradient at Tl with measurement, so the known error doesn't cover it.", "The gradients are those of the magnetic state, whose order, uneven filling of the orbitals or slight distortion can give a site a gradient or an asymmetry that the structure's symmetry forbids. Where it makes a site's atoms differ, the largest is given. An NQR line leaves out the hyperfine field of that order, which would split it.", "The remaining notes are on the crystal's structure and ground state.", "r²SCAN+rVV10 can give a metal moments that are too large, or that the real one lacks, and can choose the wrong order."], "caution": "Some of these results are doubtful; see the notes after them.", "structure": {"cell": {"a": 4.01, "b": 14.778, "c": 10.821}, "sites": [["Tl", "4c", 0, 0.2511, 0.25], ["Be", "4c", 0, 0.5398, 0.25], ["Mn", "4a", 0, 0, 0], ["Te", "4c", 0, 0.94, 0.25], ["Te", "8f", 0, 0.3741, 0.5566]], "relaxed_in": "r²SCAN+rVV10", "starting_structure": "a calculated one from the Open Quantum Materials Database"}, "values": {"sites": {"Tl": {"Vzz_1e21_V_per_m2": 2.14, "asymmetry": 0.94}, "Be": {"Vzz_1e21_V_per_m2": 0.12, "asymmetry": 1.0, "isotope": "9Be", "quadrupole_coupling_size_MHz": 0.147, "highest_NQR_line_MHz": 0.085}, "Mn": {"Vzz_1e21_V_per_m2": 2.5, "asymmetry": 0.13, "Vzz_axis": "towards a neighbouring Te", "isotope": "55Mn", "quadrupole_coupling_size_MHz": 19.9, "highest_NQR_line_MHz": 5.96}, "Te1": {"Vzz_1e21_V_per_m2": 12.1, "asymmetry": 0.64}, "Te2": {"Vzz_1e21_V_per_m2": -10.3, "asymmetry": 0.46}}}, "ground_state": {"method": "r²SCAN+rVV10", "program": "dft", "energy_above_hull_meV_per_atom": 54, "magnetic_order": "ferromagnetic"}, "notes_on_the_results": {"notes": ["Among the atoms of Mn, Vzz lies along 2 different directions.", "By Löwdin's projections, Mn's d orbitals hold 5.41 electrons, and dxy + dx²−y² − (dxz + dyz)/2 − dz² is +0.04, with z along the axis of Vzz. These counts move charge from anions to cations, so they compare only between sites with like neighbours, and to about 0.03 electron. A positive imbalance makes Vzz more positive, but uneven p orbitals, which aren't counted, often outweigh it.", "At Tl, Be, Te1 and Te2, a coarser mesh of k-points may change the gradient by up to a quarter, or by 0.04 × 10²¹ V/m² where it is small.", "Where the asymmetry is near 1, Vzz's sign and axis say little."]}, "run_times": {"this_property": ["r²SCAN+rVV10 single point with electric field gradients, 2 runs (12 atoms, spin-polarised): 69 s (288 k-points) and 77 s (648 k-points) on 16 vCPUs (Intel Xeon).", "r²SCAN+rVV10 single point (12 atoms, 288 k-points, spin-polarised): 45 s on 16 vCPUs (Intel Xeon).", "Together these used 51 vCPU-minutes."]}}